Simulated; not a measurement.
{"formula": "Ba(PF6)2", "space_group": "P-4m2", "property": "large polarons", "method": {"name": "r²SCAN+rVV10, by Fröhlich's model and Feynman's solution of it, from the band masses, the Born charges and the vibrations at Γ, with the response to a field in r²SCAN", "program": "dft", "known_error": "In our tests on six simple semiconductors and halides, the electrons' coupling lay within 20% of the value that follows from measurements in five (listed by Devreese, arXiv:cond-mat/0004497) and was half of it in CuCl (whose measured phonon we took from memory), and holes, edges of d or f bands and compounds of Pb, Bi or Po weren't tested."}, "notes": ["Masses are in electron masses, at the polar phonons' energy from each band edge, and α is the Fröhlich coupling. The model leaves out short-range forces, which can trap a carrier whatever its α.", "The remaining notes are on the crystal's structure and ground state.", "The gap of a halide in r²SCAN+rVV10 is typically 25 to 35% too narrow, by our tests."], "caution": "Some of these results are doubtful; see the notes after them.", "structure": {"cell": {"a": 5.858, "c": 6.434}, "sites": [["Ba", "1a", 0, 0, 0], ["P", "2g", 0, 0.5, 0.2886], ["F", "2g", 0, 0.5, 0.0287], ["F", "2g", 0, 0.5, 0.5317], ["F", "8l", 0.1943, 0.3035, 0.278]], "relaxed_in": "r²SCAN+rVV10", "starting_structure": "a calculated one, made by putting other elements into a structure from the Materials Project or the Crystallography Open Database and relaxing it with the learned potential PET-OMat"}, "values": {"electron_frohlich_coupling": 4.99, "electron_polaron_binding_meV": 196, "electron_polaron_mass_m_e": 2.5, "hole_frohlich_coupling": null, "hole_polaron_binding_meV": null, "hole_polaron_mass_m_e": null, "mean_longitudinal_polar_phonon_meV": 37}, "ground_state": {"method": "r²SCAN+rVV10", "program": "dft", "energy_above_hull_meV_per_atom": 17, "magnetic_order": "none"}, "notes_on_the_results": {"notes": ["ε∞ is 1.83 and ε₀ is 3.90, and 1/ε∞ − 1/ε₀, as a mean over directions, is 0.287. The longitudinal polar modes that screen most lie between 10 and 116 meV. One mean stands for them only roughly.", "Electrons, at Γ: the conductivity mass is 0.64, and α uses ⟨√m⟩² = 0.64. Summed over the polar modes, α is 4.99, and with a mean phonon of 36 meV the length √(ħ/2mω) is 12.8 Å. The polaron is bound by 196 meV, and its mass is 2.5.", "Holes, at M: the conductivity mass is 8.9, and α uses ⟨√m⟩² = 12. Summed over the polar modes, α is 22.08, and with a mean phonon of 36 meV the length √(ħ/2mω) is 2.9 Å. The polaron is bound by 1970 meV, and its mass is 51000. By direction and band, the masses run from about 7.1 to 46 or more, so one mass stands for them only roughly. The polaron's binding and mass are unsure, since so strongly coupled a carrier may well trap itself and hop, which a large polaron's model doesn't describe. None of these numbers for the holes counts as a value, since in r²SCAN+rVV10 another valley at Γ, or a flat stretch of the band, lies within 0.05 eV of their edge, and the model leaves that out.", "The stiffness against its softest strain is too small, or too uncertain, to tell whether the structure is mechanically stable.", "The remaining notes are on the crystal's structure and ground state.", "The crystal's relaxation moved far from the starting structure.", "The crystal lies 17 meV per atom above another structure of this formula, one built by analogy with a form of BaSb₂F₁₂, in space group P1."]}, "run_times": {"this_property": ["r²SCAN+rVV10 finite-difference Γ-point phonons with their ground state (15 atoms, 48 k-points): 36 s on 16 vCPUs (AMD EPYC).", "r²SCAN DFPT permittivity and Born charges with their ground state (15 atoms, 48 k-points, further k-points of its own for the field's response): 11 s on 16 vCPUs (AMD EPYC).", "r²SCAN+rVV10 single point with band energies, 2 runs (15 atoms, 48 k-points, bands at 49 k-points): 8 to 9 s each on 16 vCPUs (AMD EPYC).", "r²SCAN+rVV10 single point with band energies, 2 runs (15 atoms, 48 k-points, bands at 10 k-points): 12 s each on 4 vCPUs (AMD EPYC).", "Together these used 19 vCPU-minutes."]}}